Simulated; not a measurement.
{"formula": "MoZn6", "space_group": "Fm-3m", "property": "shifts of the vibrations at Γ with pressure", "method": {"name": "harmonic modes at Γ, from force constants by displacements in r²SCAN, in cells with 2% less and more volume, with the shape and atoms relaxed, in the same magnetic order", "program": "The DFT code, with our own scripts for the modes and their slopes", "known_error": "In our only test on a metal, Sb, the slope was nearly twice the measured one, while in 14 insulators without moments, half of 62 measured slopes, all under 10 cm⁻¹ per GPa, were met within 0.4."}, "notes": ["A Grüneisen parameter is −d ln ν/d ln V, and a slope is that times the frequency over the bulk modulus, both at zero pressure and 0 K.", "In our tests, two codes' Grüneisen parameters differed by up to 0.15 for lines above 170 cm⁻¹, and mostly by up to 0.4 for those from 90 to 150, and none under 90 was compared. For a line near 90 cm⁻¹ that pressure softens fast, they were −5.9 and −4.4.", "In our tests on 20 non-magnetic metals in r²SCAN, 1.5 times the k-points along each axis changed the highest line's Grüneisen parameter by 3% or less in 18, and by 10 and 14% in the other two.", "The k-points can move a metal's low modes far: in our tests a denser mesh raised one by half in one metal, and made a large imaginary one real in another."], "caution": "Some of these results are doubtful; see the notes after them.", "structure": {"cell": {"a": 7.62}, "sites": [["Mo", "4a", 0, 0, 0], ["Zn", "24d", 0, 0.25, 0.25]], "relaxed_in": "r²SCAN", "starting_structure": "a calculated one from the Materials Project"}, "values": {"highest_mode_slope_cm-1_per_GPa": 5.1, "highest_mode_gruneisen_parameter": 2.2, "least_gruneisen_parameter_of_modes_from_50_cm-1": -0.2, "modes": [{"frequency_cm-1": 79, "symmetry": "T2u", "allowed_in": "neither Raman nor infrared", "gruneisen_parameter": -0.2, "slope_cm-1_per_GPa": -0.1, "kinetic_energy_and_motion": "Zn 100%"}, {"frequency_cm-1": 113, "symmetry": "Eu", "allowed_in": "neither Raman nor infrared", "gruneisen_parameter": 1.2, "slope_cm-1_per_GPa": 1.2, "kinetic_energy_and_motion": "Zn 100%"}, {"frequency_cm-1": 147, "symmetry": "T2u", "allowed_in": "neither Raman nor infrared", "gruneisen_parameter": 2.6, "slope_cm-1_per_GPa": 3.5, "kinetic_energy_and_motion": "Zn 100%"}, {"frequency_cm-1": 159, "symmetry": "T1u", "allowed_in": "infrared", "gruneisen_parameter": 0.9, "slope_cm-1_per_GPa": 1.4, "kinetic_energy_and_motion": "Zn 79%, Mo 21%"}, {"frequency_cm-1": 178, "symmetry": "T1u", "allowed_in": "infrared", "gruneisen_parameter": 1.65, "slope_cm-1_per_GPa": 2.7, "kinetic_energy_and_motion": "Zn 89%"}, {"frequency_cm-1": 228, "symmetry": "A2u", "allowed_in": "neither Raman nor infrared", "gruneisen_parameter": 1.73, "slope_cm-1_per_GPa": 3.6, "kinetic_energy_and_motion": "Zn 100%"}, {"frequency_cm-1": 251, "symmetry": "T1u", "allowed_in": "infrared", "gruneisen_parameter": 2.2, "slope_cm-1_per_GPa": 5.1, "kinetic_energy_and_motion": "Zn 52%, Mo 48%"}], "bulk_modulus_GPa": 109}, "ground_state": {"method": "r²SCAN", "program": "dft", "energy_above_hull_meV_per_atom": 4, "magnetic_order": "ferromagnetic"}, "notes_on_the_results": {"notes": ["If it's really a metal, free electrons largely hide the infrared lines.", "A separate calculation of its harmonic spectrum, by frozen waves, found no imaginary mode at its own wavevectors.", "The remaining notes are on the crystal's structure and ground state.", "DFT often gives a metal weak moments that the real one lacks, so this one's may not be real."]}, "run_times": {"this_property": ["r²SCAN relaxation in a fixed cell, 3 runs (7 atoms, 9×9×9 k-mesh, spin-polarised, 1 step): 5 to 6 s each on 16 vCPUs (AMD EPYC), summing to 16 s.", "r²SCAN finite-difference Γ-point phonons with their ground state, 3 runs (7 atoms, 9×9×9 k-mesh, spin-polarised): 55 to 63 s each on 16 vCPUs (AMD EPYC), summing to 2.9 min.", "Together these used 51 vCPU-minutes."]}}